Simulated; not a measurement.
{"formula": "AlOBr", "space_group": "Pca2_1", "property": "refractive index and optical absorption", "method": {"name": "r²SCAN+rVV10 by independent particles, moved to HSE06's gap, without excitons, local fields, phonons or spin–orbit coupling", "program": "our DFT code", "known_error": "In our tests on 54 crystals with direct gaps over 1.2 eV, it missed the refractive index measured below the gap by 3% on average, while Abbe numbers were about a quarter too high, and absorption near the edge was often only half the measured."}, "notes": ["Local fields would lower the index and the absorption most for light polarised perpendicular to its layers. In our tests on four layered semiconductors, that index less the one within the layers was 0.2 to 0.6 too high, so a large birefringence may be half the real one, and a small one many times too small or of the wrong sign.", "The remaining notes are on the crystal's structure and ground state.", "The gap in r²SCAN+rVV10 is typically 20 to 30% too narrow, by our tests."], "caution": "Some of these results are doubtful; see the notes after them.", "structure": {"cell": {"a": 5.572, "b": 8.644, "c": 4.956}, "sites": [["Al", "4a", 0.0914, 0.0911, 0], ["O", "4a", 0.1278, 0.0353, 0.3456], ["Br", "4a", 0.0047, 0.6663, 0.3928]], "relaxed_in": "r²SCAN+rVV10", "starting_structure": "a calculated one from the Materials Project"}, "values": {"refractive_index_at_long_wavelengths": 1.73, "electronic_permittivity": 3.0, "refractive_index_at_589_nm": 1.76, "refractive_index_at_589_nm_by_polarisation": {"along a": 1.71, "along b": 1.84, "along c": 1.72}, "birefringence_at_long_wavelengths": 0.115, "birefringence_at_589_nm": 0.123, "abbe_number": 41, "onset_of_direct_absorption_at_1_per_μm_eV": 4.64, "onset_above_band_gap_eV": 0.26, "onset_of_direct_absorption_at_10_per_μm_eV": 6.56, "direct_absorption_at_589_nm_per_μm": 0, "efficiency_of_an_ideal_solar_cell_0.5_μm_thick_by_direct_absorption_percent": 0.0}, "ground_state": {"method": "r²SCAN+rVV10", "program": "our DFT code", "energy_above_hull_meV_per_atom": 30, "magnetic_order": "none"}, "notes_on_the_results": {"notes": ["Every transition is moved up by 0.70 eV, which makes the least direct gap 4.38 eV, as in HSE06. That is also its band gap.", "The transition across r²SCAN+rVV10's least direct gap, at Γ, is weak: its Kane energy 2|p|²/m is 0.94 eV, as a mean over polarisations (2.8 along a, 0.00 along b and 0.00 along c). The first transition at that point whose mean Kane energy is 1 eV or more lies 0.27 eV higher.", "Some polarisation reaches 1 per μm at 4.42 eV, and at 5.13 eV all of them do, a spread of 0.71 eV. By axis, it is first reached at 4.42 eV along a, 5.13 eV along b and 4.67 eV along c.", "Up to 11 eV, the mean ε₂, smoothed by 0.1 eV, has peaks of 4.2 at 8.5 eV and 4.9 at 9.8 eV.", "Spin–orbit coupling, which is left out, narrows the band gap by 0.08 eV, and may move the onsets by as much.", "The onsets share the error of HSE06's gap. In our tests on crystals other than halides to which it gave 4 to 6 eV, HSE06 missed 14 measured band gaps by 0.4 eV on average, nearly always too narrow, and 28 edges of absorption by as much, either way.", "The remaining notes are on the crystal's structure and ground state.", "An estimate puts this formula's other structure higher. It rests on a stored DFT result in VASP's r²SCAN, shifted by a fit to the scale of our DFT code's r²SCAN+rVV10. Only the shift depends on a structure that a learned potential relaxed."]}, "run_times": {"this_property": ["Our DFT code, HSE06 single point with band energies (12 atoms, 24 k-points, bands at 3 k-points): 19 s on 16 vCPUs (Intel Xeon).", "Our DFT code, r²SCAN+rVV10 single point with independent-particle optics (12 atoms, 90 k-points, 79 bands, k·p interpolation between the k-points): 96 s on 4 vCPUs (Intel Xeon).", "Our DFT code, r²SCAN+rVV10 single point with independent-particle optics (12 atoms, 90 k-points, 1 k-point for the optics, 25 empty bands): 56 s on 4 vCPUs (Intel Xeon).", "Together these used 15 vCPU-minutes."]}}